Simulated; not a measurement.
{"film": "amorphous In–Ga oxide (In:Ga = 1:5)", "defect": "an oxygen vacancy", "method": "Plane-wave PAW DFT in VASP 6.6.1, with the potentials In_d, Ga_d_GW, Zn, O and H, at 450 eV, in a periodic amorphous cell of about 72 metal atoms, made self-consistent at the one k-point (¼, ¼, ¼). Each run begins with a rough one in PBEsol, which in a charged cell gives a BRMIX warning, as it starts from neutral atoms. Every run is a single point at a structure that r²SCAN relaxed in our DFT code, in a cell that a learned potential had quenched. A defect's structure is a minimum from a search about one site. It needn't be the lowest there, nor its charge the stable one. The cell has one defect for about 100 O, and a uniform background cancels any charge. Its O are matched to the perfect film's by the least movement, which also names any vacant site, and a distance from the defect is from the nearest of that site and its H. r²SCAN and LAK are meta-GGAs, and HSE06 is a screened hybrid. A quadrupole coupling, as NMR sees it, is C_Q = eQV_zz/h, where V_zz is the largest principal value in size of the electric field gradient at the nucleus, with the atoms at rest and no spin. η is that tensor's asymmetry, from 0 to 1, and near 1 the sign of C_Q means little. Q is 2.85783 for ²H, −25.58 for ¹⁷O, 772 for ¹¹⁵In, 107 for ⁷¹Ga and 122 for ⁶⁷Zn, in mb (Pyykkö, Mol. Phys. 116, 1328, 2018), the last good to 8%. The cores are frozen, so their polarisation is left out. The atoms described are any H, any hydroxyl's O, the nearest metal to any H on metal and, where electrons are trapped, the nearby metal or pair of metals whose spheres gain most s electrons in r²SCAN. Beside an H, those must also match the metals that hold the electrons in our DFT code. If that leaves no O or no metal, the most changed one is added, which is that within 4 Å whose 1s level the defect moves most, up or down. In, Ga and Zn count as bonded to O within 2.65, 2.35 and 2.5 Å, and to H within 2.45, 2.2 and 2.25, and H to O within 1.3.", "film's_making": "The film is modelled by 8 cubic, periodic and stoichiometric cells of 180 atoms, with no surface and no hydrogen of their own. A learned potential cooled each from a melt, at 10 K/ps from 1,900 to 700 K, at no pressure. r²SCAN relaxed the cells to zero pressure, though a cube keeps a shear stress of about 1 GPa, and aged them: it put a vacancy (neutral, and +2) or a proton at each O, or a hydride beside each metal atom, relaxed, undid that and relaxed again, and kept any form that was over 0.04 eV lower with no O–O or metal–metal bond. A wider search can still find lower ones. A sputtered or ALD film isn't made so, and its structure may differ.", "known_errors": "Against PySCF's r²SCAN with all electrons in 11 small molecules, the gradients at In, Ga and Zn were on average 10 to 12% too small with the usual potentials, and 2 to 4% with semicore ones, which free the next s and p shells. With either they were about 4% too small at O, and 3% too large at H. In four cells of amorphous InGaZnO₄, semicore potentials raised In's by 10%, Ga's by 9% and Zn's by 4%. No value here is corrected for that. In five defects' cells with the usual potentials, a cutoff of 600 eV or four k-points moved an element's in r²SCAN by under 1% on average. No larger cell was tried, and no second code has repeated a film.", "lab_check": "Against seven measured couplings of Zn, Ga and O in crystalline oxides and hydroxides, r²SCAN's median miss was 20%, which misses our bar of 15%, LAK's 20% and HSE06's 18%. r²SCAN's were 20 to 26% too small at three Ga, 43% at the one Zn, and up to 17% too large at three O. With semicore potentials, which we tried afterwards, its median miss was 18%. We found none at In or H, or in a film.", "series": "Quadrupole couplings: oxygen vacancies in amorphous In–Ga oxide (In:Ga = 1:5)", "cell": {"name": "cell 2, site 177", "atoms_with_no_defect": "In12 Ga60 O108", "side_Å": 12.98, "film's_density_g/cm³": 5.5}, "charge": "0", "metals_about_the_vacant_site_in_the_perfect_film": "InGa2", "atoms_within_4_Å_of_the_defect_or_described_below,_by_their_numbers_in_this_cell,_xyz_in_Å": "the vacant site: 0.00 0.00 0.00; In 4: 0.42 1.07 1.00; Ga 65: -1.76 0.01 -0.05; Ga 27: 1.98 -1.45 0.41; O 130: 2.68 -0.11 -0.75; O 142: -1.90 1.77 1.00; O 171: 2.21 -0.01 1.76; O 116: -2.00 -1.02 1.80; O 99: 0.75 -2.38 1.54; O 121: 1.59 2.69 0.12; O 136: -2.58 -1.64 -0.66; O 80: 1.64 -2.53 -1.13; O 103: -0.28 1.08 3.06; O 114: -2.82 1.13 -1.19; O 89: 0.32 2.03 -2.61; Ga 49: -0.78 -2.17 2.50; Ga 39: 1.74 2.78 -1.73; Ga 46: -1.87 2.01 2.81; Ga 59: 0.56 0.71 -3.83", "nuclei": [{"nucleus": "¹⁷O of atom 130", "is": "the most changed O within 4 Å", "neighbours_(and_how_many_O_each_metal_has)": "Ga at 1.91 Å (5 O), In at 2.12 Å (6 O), In at 2.13 Å (5 O)", "from_the_defect_Å": 2.78, "in_the_perfect_film": "Ga at 1.93 Å (4 O), Ga at 2.17 Å (6 O), In at 2.21 Å (6 O), In at 2.22 Å (5 O)", "moved_from_there_Å": 0.37, "in_the_perfect_film_in_r²SCAN": {"C_Q_MHz": 3.78, "η": 0.59}, "C_Q_MHz": {"r²SCAN": 3.07, "LAK": 2.88, "HSE06": 3.28}, "η": {"r²SCAN": 0.78, "LAK": 0.77, "HSE06": 0.78}}, {"nucleus": "¹¹⁵In of atom 4", "is": "a metal with a share of the trapped electrons", "neighbours": "O at 2.18, 2.18, 2.23 and 2.42 Å; nearest metal Ga at 2.64 Å", "from_the_defect_Å": 1.52, "in_the_perfect_film": "O at 2.10, 2.10, 2.15, 2.24, 2.25 and 2.32 Å; nearest metal Ga at 2.92 Å", "moved_from_there_Å": 0.65, "s_electrons_gained_in_r²SCAN": 0.15, "in_the_perfect_film_in_r²SCAN": {"C_Q_MHz": 216, "η": 0.66}, "C_Q_MHz": {"r²SCAN": -185, "LAK": -199, "HSE06": -201}, "η": {"r²SCAN": 0.69, "LAK": 0.64, "HSE06": 0.67}}, {"nucleus": "⁷¹Ga of atom 65", "is": "a metal with a share of the trapped electrons", "neighbours": "O at 1.91, 1.94, 2.05 and 2.14 Å; nearest metal In at 2.64 Å", "from_the_defect_Å": 1.76, "in_the_perfect_film": "O at 1.84, 1.90, 1.92, 2.02 and 2.05 Å; nearest metal Ga at 3.07 Å", "moved_from_there_Å": 0.15, "s_electrons_gained_in_r²SCAN": 0.09, "in_the_perfect_film_in_r²SCAN": {"C_Q_MHz": 18.3, "η": 0.62}, "C_Q_MHz": {"r²SCAN": 23.2, "LAK": 23.6, "HSE06": 24.0}, "η": {"r²SCAN": 0.43, "LAK": 0.5, "HSE06": 0.44}}], "other_atoms_within_4_Å": {"columns": "the atom (and its neighbours), its distance from the defect in Å, C_Q in MHz in the perfect film in r²SCAN, the same here in r²SCAN, LAK and HSE06, and η here in r²SCAN", "rows": ["Ga 27 (5 O, was 6 O) 2.48 -11.7 21.2 21.3 21.8 0.29", "O 142 (InGa3) 2.78 -2.68 3.03 2.79 3.19 0.92", "O 171 (In2Ga2) 2.83 -2.22 -2.78 -2.61 -2.88 0.07", "O 116 (Ga3) 2.88 5.67 5.60 5.31 5.75 0.40", "O 99 (Ga3) 2.93 4.67 5.13 4.88 5.24 0.47", "O 121 (InGa2) 3.12 3.01 3.82 3.56 4.05 0.14", "O 136 (Ga3) 3.13 6.70 6.87 6.54 7.01 0.16", "O 80 (InGa2) 3.22 5.41 4.70 4.34 4.91 0.79", "O 103 (InGa2) 3.26 4.74 5.28 4.93 5.48 0.28", "O 114 (Ga3) 3.26 5.10 4.89 4.47 5.16 0.52", "O 89 (InGa2) 3.33 6.33 5.35 5.04 5.51 0.10", "Ga 49 (4 O) 3.40 16.0 16.8 16.9 17.7 0.19", "Ga 39 (4 O) 3.70 13.7 15.5 15.6 16.1 0.85", "Ga 46 (4 O) 3.93 22.1 -26.7 -27.0 -27.6 0.92", "Ga 59 (4 O) 3.94 12.5 14.0 14.0 14.6 0.71"]}, "run_times": ["r²SCAN ground state, with core levels and field gradients, in VASP, 2 runs (179 to 180 atoms): 622 to 826 s each on 16 vCPUs (AMD EPYC, Intel Xeon).", "LAK ground state, with core levels and field gradients, in VASP (179 atoms): 1,062 s on 16 vCPUs (AMD EPYC).", "HSE06 ground state, with core levels and field gradients, in VASP (179 atoms): 2,646 s on 16 vCPUs (AMD EPYC)."]}